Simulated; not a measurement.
{"formula": "LiYbPb", "space_group": "P-6m2", "property": "plasma frequency and Fermi velocity", "method": {"name": "r²SCAN", "program": "The DFT code and BoltzTraP2 26.3.1", "known_error": "In our tests on 28 metals, its plasma frequencies missed the measured ones by 13% in the median and were mostly too high, most of all in the magnets Fe and FeSn, at 1.7 and 2.6 times the measured."}, "notes": ["BoltzTraP2 interpolated the bands from 4098 irreducible k-points. The sums over the Fermi surface are at 300 K, without spin–orbit coupling, averaged over magnetic domains. The plasma frequency is Drude's, unscreened. All electrons are taken to have one mean free path λ, which isn't calculated. Correlations that make electrons heavier are left out.", "These are the figures of the magnetic order that is given, and can change much with that order.", "The remaining notes are on the crystal's structure and ground state.", "r²SCAN binds trivalent Yb too weakly, by about 0.6 eV for each Yb atom beyond its usual error, and divalent YbCl₂ by 0.4, in our tests against measurement. It also puts Yb's filled 4f levels too high, which narrows the gap of a compound of divalent Yb or closes it."], "caution": "The crystal's structure or ground state is in some doubt; see the notes after the results.", "values": {"plasma_frequency_eV": 1.28, "rms_fermi_velocity_1e5_m_per_s": 0.99, "resistivity_times_mean_free_path_1e-16_ohm_m2": 49.5, "lowest_plasma_frequency_eV": 1.0, "highest_plasma_frequency_eV": 1.4, "resistivity_times_mean_free_path_along_best_axis_1e-16_ohm_m2": 40.3, "resistivity_times_mean_free_path_along_worst_axis_1e-16_ohm_m2": 91.8}, "structure": {"cell": {"a": 4.872, "c": 10.8}, "sites": [["Li", "1a", 0, 0, 0], ["Li", "2h", "1/3", "2/3", 0.3052], ["Yb", "1f", "2/3", "1/3", 0.5], ["Yb", "2i", "2/3", "1/3", 0.1666], ["Pb", "1c", "1/3", "2/3", 0], ["Pb", "2g", 0, 0, 0.344]], "relaxed_in": "r²SCAN", "starting_structure": "a measured one from the Crystallography Open Database"}, "ground_state": {"method": "r²SCAN", "program": "dft", "energy_above_hull_meV_per_atom": 0, "magnetic_order": "antiferromagnetic"}, "notes_on_the_results": {"notes": ["The plasma frequency is 1.40 eV in the ab plane and 1.00 along c, with a root mean square of 1.28. On their own k-mesh, these sums have 1.57 states per eV and atom at the Fermi level.", "The resistivity times λ is 40.3 × 10⁻¹⁶ Ω m² in the ab plane and 91.8 along c, with a harmonic mean of 49.5.", "The remaining notes are on the crystal's structure and ground state.", "Learned potentials relaxed some other structures of this formula and put them higher, and DFT didn't calculate them, so one may still be lower.", "DFT often gives a metal weak moments that the real one lacks, so this one's may not be real.", "Spin–orbit coupling takes the ground state's density of states at the Fermi level from 1.24 to 4.25 per eV per atom. So large a change may come from a sharp peak, and is then unreliable.", "Spin–orbit coupling takes the ground state's largest spin moment from 0.21 to 0.14 μB."]}, "run_times": {"this_property": ["r²SCAN single point with band energies, 27 runs (18 atoms, 300 k-points, spin-polarised): from 11 min (bands at 40 k-points) to 22 min (bands at 320 k-points) on 16 vCPUs (AMD EPYC), summing to 7.6 h.", "BoltzTraP2, band interpolation and Boltzmann transport, 5 runs (18 atoms): from 6 s (48 bands, 40 irreducible k-points) to 36 s (50 bands, 1,547 irreducible k-points) on 4 vCPUs (AMD EPYC), summing to 69 s.", "BoltzTraP2, band interpolation and Boltzmann transport (18 atoms, 50 bands, 4,098 irreducible k-points): 1.7 min on 32 vCPUs (Intel Xeon).", "Together these used 123 vCPU-hours."]}}